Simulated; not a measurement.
{"formula": "C14H10ClNO3S", "space_group": "P-1", "property": "refractive index and optical absorption", "method": {"name": "r²SCAN+rVV10 by independent particles, moved to HSE06's gap, without excitons, local fields, phonons or spin–orbit coupling", "program": "dft", "known_error": "In our tests on three crystals of molecules or rare-gas atoms the refractive index was 6 to 9% too high, partly because their relaxed cells are denser than the measured ones."}, "notes": ["Local fields, which are strong in a molecule or a molecular ion, would lower the index most along its bonds, and can halve the birefringence, though they hardly changed a carbonate's.", "The onsets rest on HSE06's gap, which is too narrow in such crystals, and leave out excitons, which lower a real edge and so take back much of that error, or reverse it. In our two tests, that gap lay 0.3 and 0.4 eV above the measured edge of absorption.", "Coordinates of k are in the reciprocal axes of the conventional cell.", "The remaining notes are on the crystal's structure and ground state.", "In a crystal of molecules, the gap in r²SCAN+rVV10 was typically 35 to 45% narrower than by G₀W₀ in our tests."], "structure": {"cell": {"a": 7.558, "b": 7.153, "c": 13.259, "alpha": 95.26, "beta": 103.65, "gamma": 113.84}, "sites": [["C", "2i", 0.008, 0.3273, 0.1194], ["C", "2i", 0.0526, 0.7558, 0.9888], ["C", "2i", 0.1256, 0.6301, 0.8367], ["C", "2i", 0.2196, 0.3811, 0.1867], ["C", "2i", 0.2417, 0.4495, 0.3793], ["C", "2i", 0.2426, 0.7934, 0.0533], ["C", "2i", 0.2484, 0.341, 0.4687], ["C", "2i", 0.2511, 0.4126, 0.57], ["C", "2i", 0.2526, 0.15, 0.4434], ["C", "2i", 0.2603, 0.2898, 0.6446], ["C", "2i", 0.2643, 0.0265, 0.5166], ["C", "2i", 0.2682, 0.1006, 0.6186], ["C", "2i", 0.3161, 0.6686, 0.8998], ["C", "2i", 0.3718, 0.7479, 0.0078], ["H", "2i", 0.0495, 0.2105, 0.9755], ["H", "2i", 0.0794, 0.562, 0.7529], ["H", "2i", 0.2483, 0.5616, 0.5896], ["H", "2i", 0.2599, 0.3396, 0.7241], ["H", "2i", 0.2896, 0.857, 0.1375], ["H", "2i", 0.2702, 0.8797, 0.4953], ["H", "2i", 0.2789, 0.01, 0.679], ["H", "2i", 0.3155, 0.5497, 0.2029], ["H", "2i", 0.2881, 0.3032, 0.1452], ["H", "2i", 0.4195, 0.6353, 0.8658], ["O", "2i", 0.0626, 0.9255, 0.2439], ["O", "2i", 0.2446, 0.6212, 0.381], ["O", "2i", 0.4345, 0.1144, 0.2989], ["N", "2i", 0.2294, 0.3238, 0.2901], ["S", "2i", 0.2446, 0.1004, 0.3096], ["Cl", "2i", 0.391, 0.2092, 0.9126]], "relaxed_in": "r²SCAN+rVV10", "starting_structure": "a measured one from the Crystallography Open Database"}, "values": {"refractive_index_at_long_wavelengths": 1.81, "electronic_permittivity": 3.27, "refractive_index_at_589_nm": 1.86, "refractive_index_at_589_nm_by_polarisation": {"at 53° from a": 1.71, "at 32° from b": 1.88, "at 19° from c": 1.96}, "birefringence_at_long_wavelengths": 0.224, "birefringence_at_589_nm": 0.251, "abbe_number": 22, "onset_of_direct_absorption_at_1_per_μm_eV": 4.59, "onset_above_band_gap_eV": 0.98, "onset_of_direct_absorption_at_10_per_μm_eV": 4.69, "direct_absorption_at_589_nm_per_μm": 0, "efficiency_of_an_ideal_solar_cell_0.5_μm_thick_by_direct_absorption_percent": 0.1}, "ground_state": {"method": "r²SCAN+rVV10", "program": "dft", "energy_above_hull_meV_per_atom": 288, "magnetic_order": "none"}, "notes_on_the_results": {"notes": ["Every transition is moved up by 0.74 eV, which makes the least direct gap 3.61 eV, as in HSE06. That is also its band gap, to within 0.02 eV.", "The transition across r²SCAN+rVV10's least direct gap, at the zone-boundary point k = (0, 0.5, 0), is forbidden or nearly so: its Kane energy 2|p|²/m is under 0.01 eV. The first transition at that point whose mean Kane energy is 1 eV or more lies 1.50 eV higher.", "Direct absorption that is under 1 per μm, but can still matter in a thick piece, begins at the least direct gap of 3.61 eV.", "Some polarisation reaches 1 per μm at 4.36 eV, and at 4.74 eV all of them do, a spread of 0.38 eV. The first polarisation lies at 40° from c and the last at 27° from a, 67° apart. In between, the strongest absorption falls back to 0.74 per μm, at 4.42 eV.", "Up to 11 eV, the mean ε₂, smoothed by 0.1 eV, has peaks of 6.2 at 5.8 eV and 1.4 at 7.7 eV."]}, "run_times": {"this_property": ["HSE06 single point with band energies (60 atoms, 18 k-points, bands at 7 k-points): 65 s on 32 vCPUs (Intel Xeon).", "r²SCAN+rVV10 single point with independent-particle optics (60 atoms, 30 k-points, 250 bands, k·p interpolation between the k-points): 78 s on 16 vCPUs (Intel Xeon).", "r²SCAN+rVV10 single point with independent-particle optics (60 atoms, 30 k-points, 1 k-point for the optics, 85 empty bands): 43 s on 16 vCPUs (Intel Xeon).", "Together these used 67 vCPU-minutes."]}}